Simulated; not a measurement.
{"formula": "Ca3Au2Ga", "space_group": "P4/mmm", "property": "Mössbauer parameters", "of": {"nucleus": "197Au"}, "method": {"name": "r²SCAN", "program": "dft", "known_error": "Those of linear gold(I) were 11 to 38% too small, and those of square-planar gold(III) up to 1.9 mm/s off, most of all where the measured one is near zero."}, "notes": ["Spin–orbit coupling is left out, which can move the gradients at and beside Au. In our tests it moved some heavy elements' by next to nothing, and Bi's in Bi₂Se₃ by over half.", "The line was fitted to shifts from −1.47 to +2.45 mm/s, so one outside that range may be further off."], "structure": {"cell": {"a": 3.567, "c": 11.219}, "sites": [["Ca", "1a", 0, 0, 0], ["Ca", "2g", 0, 0, 0.3277], ["Au", "2h", 0.5, 0.5, 0.1661], ["Ga", "1d", 0.5, 0.5, 0.5]], "relaxed_in": "r²SCAN", "starting_structure": "a calculated one from the Alexandria database"}, "values": {"sites": {"Au": {"isomer_shift_mm_per_s": null, "quadrupole_splitting_mm_per_s": -0.33, "Vzz_1e21_V_per_m2": -3.09, "asymmetry": 0, "Vzz_axis": "along c"}}}, "ground_state": {"method": "r²SCAN", "program": "dft", "energy_above_hull_meV_per_atom": 51, "magnetic_order": "none"}, "notes_on_the_results": {"notes": ["The parameters are for atoms at rest. Velocities are for the γ ray of 77.3 keV. The splitting has the sign of eQVzz, for the ground level's tabulated quadrupole moment Q of +547 mb (Stone, IAEA, INDC(NDS)-0833, 2021).", "At Au the isomer shift comes out as +6.52 mm/s.", "At Au, a coarser mesh of k-points changes the quadrupole splitting by 0.06 mm/s.", "By Löwdin's projections in the DFT code, Au's d orbitals hold 9.70 electrons, and dxy + dx²−y² − (dxz + dyz)/2 − dz² is 0.00, with z along the axis of Vzz. These counts move charge from anions to cations, so they compare only between sites with like neighbours, and to about 0.03 electron. A positive imbalance makes Vzz more positive, but uneven p orbitals, which aren't counted, often outweigh it.", "The isomer shift is against a source in Pt, from the density at the nucleus by a straight line that is fitted to the measured shifts of 12 sites. It misses those by nearly a fifth of their range, so the shift isn't given as a value."]}, "run_times": {"this_property": ["r²SCAN single point with electric field gradients (6 atoms, 2,560 k-points): 55 s on 4 vCPUs (Intel Xeon).", "r²SCAN single point with electric field gradients on a coarser k-mesh as a check (6 atoms, 1,296 k-points): 53 s on 4 vCPUs (Intel Xeon).", "r²SCAN single point (6 atoms, 588 k-points): 20 s on 4 vCPUs (AMD EPYC).", "Together these used 8.5 vCPU-minutes."]}}